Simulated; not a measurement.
{"formula": "GaAl2Sb3", "space_group": "Cc", "property": "point defect", "of": {"defect": "Mg on Ga's site"}, "method": {"name": "r²SCAN+rVV10 supercell at one k-point, searched from several starting structures in PBEsol, corrected for its size, and set against HSE06's band edges", "program": "VASP 6.6.1, with our DFT code for the band edges and the permittivity, and pydefect 0.10.1 for the correction", "known_error": "Twenty-four acceptors' levels were 0.26 eV from measured ones on average, and mostly too deep; formation energies were 0.5 eV off for Schottky and Frenkel pairs, nearly all in halides, and a like calculation of neutral oxygen vacancies was 0.8 eV off."}, "notes": ["Charges from +1 to −1 were calculated, in a supercell of 48 atoms whose images lie 11.5 Å apart. There, at one mean-value k-point, away from Γ, VASP relaxed six defect structures with PBEsol, and then, with r²SCAN+rVV10, the best at each charge that the defect held. A relaxation stops, often at its first step in the second functional, once it is predicted to gain under 4 meV more in the first or 8 meV in the second, and that gain is counted. One that runs out of steps may have up to 50 meV left. The size correction (after Kumagai and Oba) uses a static permittivity of 12.7 to 12.8 by axis.", "Only the nearest neighbours are listed, so longer bonds may be left out.", "The remaining notes are on the crystal's structure and ground state.", "The gap in r²SCAN+rVV10 is typically 20 to 30% too narrow, by our tests.", "With spin–orbit coupling a gap in r²SCAN+rVV10 is usually too narrow, so it needn't be nearer the real one than the gap without."], "structure": {"cell": {"a": 7.518, "b": 13.024, "c": 7.519, "beta": 109.38}, "sites": [["Ga", "4a", 0, 0.0828, 0], ["Al", "4a", -0.0003, 0.2496, 0.5], ["Al", "4a", 0.0005, 0.4165, 1.0003], ["Sb", "4a", 0.1244, 0.0826, 0.3736], ["Sb", "4a", 0.1244, 0.2489, 0.8752], ["Sb", "4a", 0.1266, 0.4166, 0.3756]], "relaxed_in": "r²SCAN+rVV10", "starting_structure": "a calculated one from the Alexandria database"}, "values": {"host_band_gap_eV": 1.58, "stable_charges": [0, -1], "transition_levels": [{"charges": "0/-1", "above_valence_band_eV": 0.03, "below_conduction_band_eV": 1.56, "kind": "shallow acceptor"}], "formation_energy_with_fermi_level_at_valence_band_top_eV": {"0": 0.95, "-1": 0.98}, "formation_energy_with_fermi_level_in_mid_gap_eV": 0.19, "growth_for_these_energies": {"favours_the_defect": "most", "chemical_potentials_from_elements_at_0_K_eV": {"Mg": -0.82, "Ga": -0.41}, "in_equilibrium_with": ["elemental Sb", "solid AlSb from the Materials Project", "solid Mg₃Sb₂ from the Materials Project"]}}, "ground_state": {"method": "r²SCAN+rVV10", "program": "our DFT code", "energy_above_hull_meV_per_atom": 3, "magnetic_order": "none"}, "notes_on_the_results": {"notes": ["Aligned by the mean electrostatic potential, HSE06's valence-band top lies 0.18 eV below r²SCAN+rVV10's, and its conduction-band bottom 0.15 eV above r²SCAN+rVV10's, whose gap is 1.25 eV with the supercell's settings. These values leave out spin–orbit coupling, which narrows the ground state's gap by 0.21 eV. Unless it is said below, a deep level stays put while those edges move, so its depth changes by that edge's shift.", "The level (0/−1) is shallow: no deeper state of its hole was found by a search that began in PBEsol, and a hydrogen-like model with a calculated band mass of 0.34 free-electron masses binds it by roughly 0.029 eV.", "At a charge of −1, it has 4 Sb at 2.73 Å, where Ga had 4 Sb at 2.65 Å.", "These energies put the crystal 3 meV per atom above its competing phases of other formulas, which is within the functional's error, so it is taken as level with them, which narrows the chemical potentials' range or fixes them.", "With the Fermi level less than 0.61 eV below the conduction-band bottom its energy is below zero, so it would form until it had pushed the Fermi level back."]}, "run_times": {"this_property": ["Our DFT code, r²SCAN single point, 2 runs (12 atoms): 10 s (3×3×3 k-mesh) and 43 s (5×5×5 k-mesh) on 4 vCPUs.", "Our DFT code, r²SCAN single point with band energies (12 atoms, 3×3×3 k-mesh, bands at 76 k-points): 12 s on 16 vCPUs (Intel Xeon).", "Our DFT code, r²SCAN single point with band energies, 4 runs (12 atoms): from 11 s (3×3×3 k-mesh, bands at 9 k-points) to 20 s (4×4×4 k-mesh, bands at 4 k-points) on 4 vCPUs (AMD EPYC), summing to 67 s.", "Our DFT code, HSE06 single point with band energies (12 atoms, 36 k-points, bands at 2 k-points): 2.2 min on 16 vCPUs (AMD EPYC).", "Our DFT code, r²SCAN DFPT Γ-point phonons, permittivity and Born charges with their ground state (12 atoms, 4×4×4 k-mesh, 6×6×6 k-mesh for the density and further k-points of its own for the field's response): 4.3 min on 16 vCPUs (AMD EPYC).", "pydefect, finite-size charge corrections, 5 runs: 2 s each on 4 vCPUs (Intel Xeon), summing to 10 s.", "Its runs, timed or not, include those on the perfect crystal, and any on an element, but not those behind its hull of competing phases."]}}